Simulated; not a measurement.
{"formula": "Ba3U2PuO9", "space_group": "C2/m", "property": "relaxed structure and formation energy", "method": {"name": "r²SCAN+U (U = 1 eV on uranium and 1 eV on Pu)", "program": "dft", "known_error": "On 18 oxides and halides of Np and Pu in our tests, each left out of the fit of its elements' energies, it missed measured formation enthalpies by 0.04 eV per atom on average, but, partly against estimated enthalpies, it put some halides 0.05 to 0.27 too low."}, "notes": ["A learned potential took the relaxation's first steps, and DFT finished it. No distortion of lower symmetry was looked for, except any that an order of spins or orbitals brings, so the crystal may be unstable against one.", "The values with spin–orbit coupling rest on a further run, with no atom moved and the spins started along c. All the others leave it out.", "The hull is built from a list of measured and predicted phases of these elements, in the same method. Most of those were relaxed by a learned potential and then loosely by DFT, which in a few left the potential's cell as it was.", "The energies of the metals with a U, and of O₂, F₂ and Cl₂, each have a shift that is fitted to measured formation enthalpies.", "The density takes Pu's mass number as 244.", "A label such as Ba1 counts that element's sites, in the structure's order.", "The formation energy is relative to bcc Ba, uranium's fitted energy, Pu's fitted energy and O₂'s fitted energy.", "Our list of phases has no other structure of this formula, so none was compared.", "The moments on uranium and plutonium are the spins alone, without the orbital moment, which opposes the spin and is usually as large or larger. The real moments on uranium and plutonium, and their order, may be quite different, or they may vanish. With five 5f electrons plutonium's real moment is about 1 μB at most, and with six it is zero, so a larger spin here doesn't mean a larger real moment.", "Uranium and plutonium have no stable isotopes, so this crystal is radioactive.", "Its two gaps alone don't show whether spin–orbit coupling has inverted the bands.", "The formation energy isn't corrected for spin–orbit coupling.", "In our tests on UO₂, CeO₂ and CeF₃, the gap in r²SCAN+U was about 1 to 3 eV too narrow (against the measured gaps in Chen and Kaltsoyannis, J. Phys. Chem. C 126, 11426, 2022; Lukens et al., Chemical Science, 2023; and Itoh et al., Journal of Luminescence, 2009).", "r²SCAN+U can choose the wrong magnetic order, or give one to a crystal that really has none."], "caution": "Some of these results are doubtful; see the notes after them.", "structure": {"cell": {"a": 10.889, "b": 6.237, "c": 7.724, "beta": 90.22}, "sites": [["Ba", "2a", 0, 0, 0], ["Ba", "4i", 0.3278, 0, 0.3326], ["U", "4i", 0.3265, 0, 0.8295], ["Pu", "2c", 0, 0, 0.5], ["O", "2b", 0, 0.5, 0], ["O", "4e", 0.25, 0.25, 0], ["O", "4i", 0.1425, 0, 0.7174], ["O", "8j", 0.1184, 0.2554, 0.3526]], "relaxed_in": "r²SCAN+U (U = 1 eV on uranium and 1 eV on Pu)", "before_relaxation": {"source": "a calculated one from the Alexandria database", "space_group": "P-3m1", "cell": {"a": 6.295, "c": 7.711}, "sites": [["Ba", "1a", 0, 0, 0], ["Ba", "2d", "1/3", "2/3", 0.3401], ["U", "2d", "1/3", "2/3", 0.8334], ["Pu", "1b", 0, 0, 0.5], ["O", "3e", 0.5, 0, 0], ["O", "6i", 0.171, 0.829, 0.672]]}}, "values": {"formation_energy_eV_per_atom": -3.404, "energy_above_hull_meV_per_atom": 52, "band_gap_eV": 0.12, "gap_is_direct": true, "least_direct_gap_eV": 0.12, "density_g_per_cm3": 8.08, "volume_Å3_per_atom": 17.49, "magnetic_order": "ferromagnetic", "kind_of_order_is_decided_in_this_method": false, "net_moment_μB_per_formula_unit": 8.0, "band_gap_with_spin_orbit_eV": 0.06, "dimensions_of_bonding": 3, "is_polar": false, "nearest_neighbours_Å": {"U–O": 2.16, "Pu–O": 2.28, "Ba–O": 2.68}, "neighbours": {"Ba1": "12 O (2 at 2.68 and 10 at 3.12 to 3.40 Å, the nearest two 180° apart) [BaO₁₂ cuboctahedron]", "Ba2": "12 O at 2.79 to 3.60 Å [distorted BaO₁₂ cuboctahedron]", "U": "6 O at 2.16 to 2.30 Å [UO₆ octahedron, angles 84 to 98°]", "Pu": "6 O (2 at 2.28 and 4 at 2.35 Å) [PuO₆ octahedron, angles 86 to 94°]", "O1 and O2": "2 U at 2.21 to 2.30 Å (180° apart) and 4 Ba at 3.12 to 3.19 Å", "O3": "1 U at 2.18 Å, 1 Pu at 2.28 Å and 3 Ba (1 at 2.68 and 2 at 3.16 Å)", "O4": "1 U at 2.16 Å, 1 Pu at 2.35 Å and 4 Ba (2 at 2.79 to 2.93 and 2 at 3.40 to 3.52 Å)"}, "shortest_distances_of_other_pairs_Å": {"Ba–U": 3.75, "Ba–Pu": 3.8}, "lowest_mixture_of_other_formulas": [{"formula": "Ba2UPuO6", "space_group": "I4/m", "share_of_atoms": 0.667, "formation_energy_eV_per_atom": -3.464, "structure_is_from": "Alexandria"}, {"formula": "BaUO3", "space_group": "Pnma", "share_of_atoms": 0.333, "formation_energy_eV_per_atom": -3.439, "structure_is_from": "the Materials Project"}], "energy_above_that_mixture_meV_per_atom": 52}, "notes_on_the_results": {"notes": ["The crystal's relaxation moved far from the starting structure.", "The crystal's relaxation began in space group P-3m1 with 15 atoms in the primitive cell, and didn't keep that symmetry.", "Through its 12 O, Ba1 shares faces with 6 Ba, 6 U and 2 Pu, and corners with 12 Ba. Through its 12 O, Ba2 shares faces with 6 Ba, 5 U and 3 Pu, and corners with 12 Ba. Through its 6 O, U shares faces with 8 Ba, and corners with 3 U (U–O–U 180°) and 3 Pu. Through its 6 O, Pu shares faces with 8 Ba, and corners with 6 U.", "The magnetic order is undecided, since the lowest states are too close to rank with confidence.", "Occupations of the f shells' natural orbitals, out of 1 for each spin, with U = 1 eV on Pu and 1 eV on uranium: U, majority 0.99, 0.59, 0.20, 0.19, 0.09, 0.08, 0.06 and minority 0.14 × 2, 0.12, 0.06 × 2, 0.05, 0.00; Pu, majority 0.99 × 3, 0.98, 0.96, 0.11, 0.07 and minority 0.06 × 2, 0.05, 0.02 × 3, 0.00. These 5f orbitals are found without spin–orbit coupling, which would mix them, so the real states are combinations of them.", "The electrons with a U may settle in several states, and this is the lowest that a search found in this cell. The orbitals with a U have less symmetry than the starting structure, and the atoms were free to follow. An order of f orbitals can distort a crystal far more here than it really does.", "The band gap is direct, at the zone-boundary point k = (1, 0, −0.5). Both edges of the gap belong to the majority spin. Here k is in the reciprocal axes of the conventional cell."]}, "run_times": {"relaxation_and_ground_state": ["The learned potential PET-OMat, first guess at the structure, which DFT may not use (15 atoms): 7 s on 4 vCPUs (Intel Xeon).", "r²SCAN+U single point, 13 runs (15 atoms, spin-polarised): from 31 s (18 k-points, light settings) to 3.8 min (36 k-points) on 4 vCPUs (Intel Xeon), summing to 21 min.", "r²SCAN+U single point, 15 runs (spin-polarised): from 21 s (30 atoms, 24 k-points, light settings) to 7.3 min (60 atoms, 16 k-points, light settings) on 16 vCPUs, summing to 35 min.", "r²SCAN+U search for the lowest filling of the orbitals, 3 runs (15 atoms, spin-polarised, light settings): from 44 s (16 k-points) to 7.8 min (18 k-points) on 4 vCPUs (Intel Xeon), summing to 14 min.", "r²SCAN+U relaxation, 4 runs (spin-polarised): from 6.9 min (30 atoms, 36 k-points, 7 steps) to 43 min (15 atoms, 72 k-points, 22 steps) on 16 vCPUs (Intel Xeon), summing to 87 min.", "r²SCAN+U relaxation, with its SCF unconverged, 2 runs (15 atoms, spin-polarised): 1.8 min (80 k-points) and 16 min (72 k-points, 15 steps) on 16 vCPUs (Intel Xeon).", "r²SCAN+U single point with band energies, 3 runs (15 atoms, spin-polarised): from 36 s (48 k-points, bands at 16 k-points) to 2.1 min (144 k-points, bands at 154 k-points) on 16 vCPUs (Intel Xeon), summing to 3.9 min.", "r²SCAN+U+SOC single point with band energies, 2 runs (15 atoms, 48 k-points): 3.1 min (bands at 16 k-points) and 6.2 min (with a search for the band edges over many further k-points) on 16 vCPUs (Intel Xeon).", "Together these used 43 vCPU-hours."]}}